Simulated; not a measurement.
{"formula": "Ti5NbGa4", "space_group": "P4/mmm", "property": "optical response and colour of a metal", "method": {"name": "r²SCAN", "program": "dft", "known_error": "In our tests on 21 metals, its reflectance near 633 nm missed the measured one by 4 percentage points in the median, but by 19 to 28 in copper, TiN and AuAl₂, and in an earlier test by 38 in VN."}, "notes": ["The spectrum is that of independent particles, without local fields or spin–orbit coupling. The free electrons' damping isn't calculated, but taken as 0.1 eV. The transitions between bands are smeared by 0.1 eV, and their lifetimes, which would smooth peaks and dips, are left out.", "A reflectance is a flat surface's at normal incidence, and the colour is that of its mirror reflection in daylight. They and ε are means over polarisations. The film is free-standing and has that mean ε, and the sunlight is AM1.5G. The sphere is far smaller than the wavelength, and a value for a range is a mean over photon energy.", "These are the figures of the magnetic order that is given, and can change much with that order. The plasma energy and colour can be far off if the moments are false.", "The lowest plasmon is taken as the first energy at which ε₁ rises through zero with an ε₂ under 2, or under 5 if that zero is sharp. The strongest peak of energy loss can lie far higher. Over 8 eV ε₁ often grazes zero, so the plasmon can be many eV wide, and another zero could have counted. Its energy hasn't been tested against measurement.", "The remaining notes are on the crystal's structure and ground state.", "r²SCAN can give a metal moments that are too large, or that the real one lacks, and can choose the wrong order."], "values": {"unscreened_plasma_energy_of_free_electrons_eV": 3.01, "least_unscreened_plasma_energy_over_polarisations_eV": 1.07, "polarisation_of_plasmon_and_onset": "across c", "lowest_plasmon_eV": 17.59, "interband_onset_eV": null, "reflectance_percent": {"450 nm": 52, "550 nm": 54, "633 nm": 58, "650 nm": 58}, "permittivity_at_633_nm": {"ε1": -2.0, "ε2": 24}, "interband_ε2": {"0.5 eV": 47, "0.75 eV": 47, "1 eV": 40, "1.25 eV": 40, "1.5 eV": 32, "2 eV": 23, "3 eV": 15, "5 eV": 10}, "plasmonic_quality_−ε1/ε2_at_633_nm": 0.08, "colour_CIELAB": {"L*": 79, "a*": 1, "b*": 3, "C*": 3}, "sunlight_absorbed_by_an_opaque_piece_percent": 42, "daylight_through_a_10_nm_film_percent": 21, "width_of_hyperbolic_range_eV": 0.0, "absorption_of_a_small_sphere_in_water_um2_per_um3": {"400 to 700 nm": 14, "700 to 1350 nm": 4.1}, "mean_interband_ε2_from_800_to_2500_nm": 41}, "structure": {"cell": {"a": 3.334, "c": 14.456}, "sites": [["Ti", "1a", 0, 0, 0], ["Ti", "2g", 0, 0, 0.193], ["Ti", "2g", 0, 0, 0.3935], ["Nb", "1d", 0.5, 0.5, 0.5], ["Ga", "2h", 0.5, 0.5, 0.0964], ["Ga", "2h", 0.5, 0.5, 0.2963]], "relaxed_in": "r²SCAN", "starting_structure": "a calculated one from the Alexandria database"}, "ground_state": {"method": "r²SCAN", "program": "dft", "energy_above_hull_meV_per_atom": 117, "magnetic_order": "ferrimagnetic"}, "notes_on_the_results": {"notes": ["The free electrons' plasma energy is 3.01 eV (3.6 across c and 1.1 along c). The plasmon is given for light polarised across c, where the crystal conducts best. That polarisation's ε₁ first rises through zero at 0.63 eV, but with an ε₂ of 35 that is too damped to count as a plasmon. The lowest zero that is sharp, or has little loss, is the plasmon at 17.59 eV.", "For light polarised across c, the ε₂ of the transitions between bands is already over 1 at 0.3 eV, the lowest energy that is looked at, so no onset is given. A clear window, in which it stays under 1 just above the plasmon, is looked for only where the plasmon lies under 5 eV.", "At 633 nm, depending on the polarisation, it reflects 55% across c and 64% along c, a contrast of 9 points.", "The absorption of a small sphere of it in water has no strong, clear peak between 0.5 and 5 eV, but rises to 50 μm² per μm³ by 5 eV. The sphere's plasmon needs ε₁ near −3.5 and a small ε₂.", "From 1.97 eV to 3.89 eV, ε₁ is negative for one polarisation and positive for another, and that is the widest of several such stretches. But to count as hyperbolic it has to be larger in size than ε₂ in both, and no such range is 0.05 eV wide. Within that stretch it comes nearest at 2.20 eV, where ε is 2.5 + 19i across c and −4.4 + 22i along c."]}, "run_times": {"this_property": ["r²SCAN single point with independent-particle optics (10 atoms, 576 k-points, 288-point k-mesh for the optics, 143 bands, k·p interpolation between the k-points, spin-polarised): 57 s on 16 vCPUs (Intel Xeon)."]}}